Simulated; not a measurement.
{"series": "On ZnF₂(110), one Zn atom takes one H after another", "what_changes": "their number", "about": "These values are gathered from the members' own records, and the series may have further members that aren't given here. A pair of members is compared in the methods that have both. The methods disagree on it if two put it in opposite orders, each by more than any stated margin, and it's otherwise too close to tell if one is within that margin. Signs are counted likewise. A percentage is null where the mean size is within the margin. Agreement between methods doesn't show that they're right.", "quantities": [{"quantity": "the energy to take up the last ligand from its acid, in eV", "methods_and_checks": ["A model of a step in thermal atomic layer etching. Materials and reagents are varied systematically, so this pair needn't be a known or workable etch. Each value is the energy of its equation's right side less the left, so a large positive one is a very unfavourable step. What isn't in square brackets is a gas. Each gas is the one written molecule, though some would condense or form dimers, as those of Al and Ga do strongly. Plane-wave PAW DFT, with no zero-point terms. Learned potentials proposed the structures, r²SCAN+rVV10 converged them, and any other method is a single point on those. RPBE has no dispersion term, so can put a state that dispersion binds, as it does a large adsorbed molecule, far too high. This sort missed our check against the temperatures at which chlorosilanes and TiCl₄ begin to etch fluoride powders, which tests only an order. Over 17 cases, the energy of an atom's whole removal from one flat face in r²SCAN+rVV10 put 28 of 38 like pairs (74%) in the measured order, where the mark was 75% and chance gives 50%. Those cases rest on seven slabs, and no other ligand or sort of surface was tested. With two or more ligands on the atom, one search alone can miss a far lower form. "], "members": [{"member": "1", "note": "[surface] + H₂ → [Zn with 1 H] + HF. With 1 H, 1 H lies under the surface, and no way there was calculated. So that state's energy isn't that of binding on top. By a learned potential, the surface with 1 H on its Zn atom and 1 F fewer is metastable by about 1.6 eV.", "r²SCAN+rVV10": 1.38, "HSE06-D3(BJ)": 1.15, "rev-vdW-DF2": 1.16, "RPBE": 0.95, "ωB97M-V": 1.33}, {"member": "2", "note": "[Zn with 1 H] + H₂ → [Zn with 2 H] + HF. With 1 H, 1 H lies under the surface, and no way there was calculated. So that state's energy isn't that of binding on top. With 2 H, 1 H lies under the surface, and no way there was calculated. So that state's energy isn't that of binding on top. By a learned potential, the surface with 2 H on its Zn atom and 2 F fewer is metastable by about 2.4 eV.", "r²SCAN+rVV10": 1.51, "HSE06-D3(BJ)": 1.24, "rev-vdW-DF2": 1.24, "RPBE": 0.94, "ωB97M-V": 1.41}], "agreement": {"margin": 0.03, "all methods but RPBE": {"on_each_member's_sign": {"agree": 2, "disagree": 0}, "on_each_pair's_order": {"agree": 1, "disagree": 0}}, "all methods": {"on_each_member's_sign": {"agree": 2, "disagree": 0}, "on_each_pair's_order": {"agree": 0, "disagree": 0, "too_close_to_tell": 1}}, "HSE06-D3(BJ) against r²SCAN+rVV10": {"on_each_member's_sign": {"agree": 2, "disagree": 0}, "on_each_pair's_order": {"agree": 1, "disagree": 0}, "mean_difference": -0.25, "mean_absolute_difference_as_percent_of_the_mean_size": 17.3, "mean_absolute_difference_in_changes_between_members_as_percent_of_their_mean_size": 30.8}, "rev-vdW-DF2 against r²SCAN+rVV10": {"on_each_member's_sign": {"agree": 2, "disagree": 0}, "on_each_pair's_order": {"agree": 1, "disagree": 0}, "mean_difference": -0.245, "mean_absolute_difference_as_percent_of_the_mean_size": 17.0, "mean_absolute_difference_in_changes_between_members_as_percent_of_their_mean_size": 38.5}, "ωB97M-V against r²SCAN+rVV10": {"on_each_member's_sign": {"agree": 2, "disagree": 0}, "on_each_pair's_order": {"agree": 1, "disagree": 0}, "mean_difference": -0.075, "mean_absolute_difference_as_percent_of_the_mean_size": 5.2, "mean_absolute_difference_in_changes_between_members_as_percent_of_their_mean_size": 38.5}, "RPBE against r²SCAN+rVV10": {"on_each_member's_sign": {"agree": 2, "disagree": 0}, "on_each_pair's_order": {"agree": 0, "disagree": 0, "too_close_to_tell": 1}, "mean_difference": -0.5, "mean_absolute_difference_as_percent_of_the_mean_size": 34.6, "mean_absolute_difference_in_changes_between_members_as_percent_of_their_mean_size": 107.7}}}, {"quantity": "the energy for the atom to leave with its ligands, in eV", "methods_and_checks": ["A model of a step in thermal atomic layer etching. Materials and reagents are varied systematically, so this pair needn't be a known or workable etch. Each value is the energy of its equation's right side less the left, so a large positive one is a very unfavourable step. What isn't in square brackets is a gas. Each gas is the one written molecule, though some would condense or form dimers, as those of Al and Ga do strongly. Plane-wave PAW DFT, with no zero-point terms. Learned potentials proposed the structures, r²SCAN+rVV10 converged them, and any other method is a single point on those. RPBE has no dispersion term, so can put a state that dispersion binds, as it does a large adsorbed molecule, far too high. This sort missed our check against the temperatures at which chlorosilanes and TiCl₄ begin to etch fluoride powders, which tests only an order. Over 17 cases, the energy of an atom's whole removal from one flat face in r²SCAN+rVV10 put 28 of 38 like pairs (74%) in the measured order, where the mark was 75% and chance gives 50%. Those cases rest on seven slabs, and no other ligand or sort of surface was tested. With two or more ligands on the atom, one search alone can miss a far lower form. "], "members": [{"member": "1", "note": "[Zn with 1 H] → [vacancy] + ZnHF. With 1 H, 1 H lies under the surface, and no way there was calculated. So that state's energy isn't that of binding on top. By a learned potential, the surface with 1 H on its Zn atom and 1 F fewer is metastable by about 1.6 eV. In r²SCAN+rVV10 the vacancy can heal by 0.7 eV.", "r²SCAN+rVV10": 2.9, "HSE06-D3(BJ)": 2.59, "rev-vdW-DF2": 2.15, "RPBE": 1.05, "ωB97M-V": 2.7}, {"member": "2", "note": "[Zn with 2 H] → [vacancy] + ZnH₂. With 2 H, 1 H lies under the surface, and no way there was calculated. So that state's energy isn't that of binding on top. By a learned potential, the surface with 2 H on its Zn atom and 2 F fewer is metastable by about 2.4 eV. In r²SCAN+rVV10 the vacancy can heal by 0.7 eV.", "r²SCAN+rVV10": 2.18, "HSE06-D3(BJ)": 1.98, "rev-vdW-DF2": 1.68, "RPBE": 0.81, "ωB97M-V": 1.97}], "agreement": {"margin": 0.03, "all methods but RPBE": {"on_each_member's_sign": {"agree": 2, "disagree": 0}, "on_each_pair's_order": {"agree": 1, "disagree": 0}}, "all methods": {"on_each_member's_sign": {"agree": 2, "disagree": 0}, "on_each_pair's_order": {"agree": 1, "disagree": 0}}, "HSE06-D3(BJ) against r²SCAN+rVV10": {"on_each_member's_sign": {"agree": 2, "disagree": 0}, "on_each_pair's_order": {"agree": 1, "disagree": 0}, "mean_difference": -0.255, "mean_absolute_difference_as_percent_of_the_mean_size": 10.0, "mean_absolute_difference_in_changes_between_members_as_percent_of_their_mean_size": 15.3}, "rev-vdW-DF2 against r²SCAN+rVV10": {"on_each_member's_sign": {"agree": 2, "disagree": 0}, "on_each_pair's_order": {"agree": 1, "disagree": 0}, "mean_difference": -0.625, "mean_absolute_difference_as_percent_of_the_mean_size": 24.6, "mean_absolute_difference_in_changes_between_members_as_percent_of_their_mean_size": 34.7}, "ωB97M-V against r²SCAN+rVV10": {"on_each_member's_sign": {"agree": 2, "disagree": 0}, "on_each_pair's_order": {"agree": 1, "disagree": 0}, "mean_difference": -0.205, "mean_absolute_difference_as_percent_of_the_mean_size": 8.1, "mean_absolute_difference_in_changes_between_members_as_percent_of_their_mean_size": 1.4}, "RPBE against r²SCAN+rVV10": {"on_each_member's_sign": {"agree": 2, "disagree": 0}, "on_each_pair's_order": {"agree": 1, "disagree": 0}, "mean_difference": -1.61, "mean_absolute_difference_as_percent_of_the_mean_size": 63.4, "mean_absolute_difference_in_changes_between_members_as_percent_of_their_mean_size": 66.7}}}, {"quantity": "the energy of the whole removal from this site, in eV", "methods_and_checks": ["A model of a step in thermal atomic layer etching. Materials and reagents are varied systematically, so this pair needn't be a known or workable etch. Each value is the energy of its equation's right side less the left, so a large positive one is a very unfavourable step. What isn't in square brackets is a gas. Each gas is the one written molecule, though some would condense or form dimers, as those of Al and Ga do strongly. Plane-wave PAW DFT, with no zero-point terms. Learned potentials proposed the structures, r²SCAN+rVV10 converged them, and any other method is a single point on those. RPBE has no dispersion term, so can put a state that dispersion binds, as it does a large adsorbed molecule, far too high. This sort missed our check against the temperatures at which chlorosilanes and TiCl₄ begin to etch fluoride powders, which tests only an order. Over 17 cases, the energy of an atom's whole removal from one flat face in r²SCAN+rVV10 put 28 of 38 like pairs (74%) in the measured order, where the mark was 75% and chance gives 50%. Those cases rest on seven slabs, and no other ligand or sort of surface was tested. With two or more ligands on the atom, one search alone can miss a far lower form. "], "members": [{"member": "1", "note": "[surface] + H₂ → [vacancy] + ZnHF + HF. In r²SCAN+rVV10 the vacancy can heal by 0.7 eV.", "r²SCAN+rVV10": 4.28, "HSE06-D3(BJ)": 3.74, "rev-vdW-DF2": 3.31, "RPBE": 2.0, "ωB97M-V": 4.03}, {"member": "2", "note": "[surface] + 2 H₂ → [vacancy] + ZnH₂ + 2 HF. In r²SCAN+rVV10 the vacancy can heal by 0.7 eV.", "r²SCAN+rVV10": 5.07, "HSE06-D3(BJ)": 4.38, "rev-vdW-DF2": 4.08, "RPBE": 2.7, "ωB97M-V": 4.71}], "agreement": {"margin": 0.03, "all methods but RPBE": {"on_each_member's_sign": {"agree": 2, "disagree": 0}, "on_each_pair's_order": {"agree": 1, "disagree": 0}}, "all methods": {"on_each_member's_sign": {"agree": 2, "disagree": 0}, "on_each_pair's_order": {"agree": 1, "disagree": 0}}, "HSE06-D3(BJ) against r²SCAN+rVV10": {"on_each_member's_sign": {"agree": 2, "disagree": 0}, "on_each_pair's_order": {"agree": 1, "disagree": 0}, "mean_difference": -0.615, "mean_absolute_difference_as_percent_of_the_mean_size": 13.2, "mean_absolute_difference_in_changes_between_members_as_percent_of_their_mean_size": 19.0}, "rev-vdW-DF2 against r²SCAN+rVV10": {"on_each_member's_sign": {"agree": 2, "disagree": 0}, "on_each_pair's_order": {"agree": 1, "disagree": 0}, "mean_difference": -0.98, "mean_absolute_difference_as_percent_of_the_mean_size": 21.0, "mean_absolute_difference_in_changes_between_members_as_percent_of_their_mean_size": 2.5}, "ωB97M-V against r²SCAN+rVV10": {"on_each_member's_sign": {"agree": 2, "disagree": 0}, "on_each_pair's_order": {"agree": 1, "disagree": 0}, "mean_difference": -0.305, "mean_absolute_difference_as_percent_of_the_mean_size": 6.5, "mean_absolute_difference_in_changes_between_members_as_percent_of_their_mean_size": 13.9}, "RPBE against r²SCAN+rVV10": {"on_each_member's_sign": {"agree": 2, "disagree": 0}, "on_each_pair's_order": {"agree": 1, "disagree": 0}, "mean_difference": -2.33, "mean_absolute_difference_as_percent_of_the_mean_size": 49.7, "mean_absolute_difference_in_changes_between_members_as_percent_of_their_mean_size": 11.4}}}, {"quantity": "the energy of the whole removal from the bulk crystal, in eV", "methods_and_checks": ["A model of a step in thermal atomic layer etching. Materials and reagents are varied systematically, so this pair needn't be a known or workable etch. Each value is the energy of its equation's right side less the left, so a large positive one is a very unfavourable step. What isn't in square brackets is a gas. Each gas is the one written molecule, though some would condense or form dimers, as those of Al and Ga do strongly. Plane-wave PAW DFT, with no zero-point terms. Learned potentials proposed the structures, r²SCAN+rVV10 converged them, and any other method is a single point on those. RPBE has no dispersion term, so can put a state that dispersion binds, as it does a large adsorbed molecule, far too high. This sort missed our check against the temperatures at which chlorosilanes and TiCl₄ begin to etch fluoride powders, which tests only an order. Over 17 cases, the energy of an atom's whole removal from one flat face in r²SCAN+rVV10 put 28 of 38 like pairs (74%) in the measured order, where the mark was 75% and chance gives 50%. Those cases rest on seven slabs, and no other ligand or sort of surface was tested. With two or more ligands on the atom, one search alone can miss a far lower form. "], "members": [{"member": "1", "note": "[Zn's share of the crystal] + H₂ → ZnHF + HF.", "r²SCAN+rVV10": 3.1, "HSE06-D3(BJ)": 2.73, "rev-vdW-DF2": 2.39, "RPBE": 1.45, "ωB97M-V": 2.9}, {"member": "2", "note": "[Zn's share of the crystal] + 2 H₂ → ZnH₂ + 2 HF.", "r²SCAN+rVV10": 3.9, "HSE06-D3(BJ)": 3.37, "rev-vdW-DF2": 3.16, "RPBE": 2.15, "ωB97M-V": 3.58}], "agreement": {"margin": 0.03, "all methods but RPBE": {"on_each_member's_sign": {"agree": 2, "disagree": 0}, "on_each_pair's_order": {"agree": 1, "disagree": 0}}, "all methods": {"on_each_member's_sign": {"agree": 2, "disagree": 0}, "on_each_pair's_order": {"agree": 1, "disagree": 0}}, "HSE06-D3(BJ) against r²SCAN+rVV10": {"on_each_member's_sign": {"agree": 2, "disagree": 0}, "on_each_pair's_order": {"agree": 1, "disagree": 0}, "mean_difference": -0.45, "mean_absolute_difference_as_percent_of_the_mean_size": 12.9, "mean_absolute_difference_in_changes_between_members_as_percent_of_their_mean_size": 20.0}, "rev-vdW-DF2 against r²SCAN+rVV10": {"on_each_member's_sign": {"agree": 2, "disagree": 0}, "on_each_pair's_order": {"agree": 1, "disagree": 0}, "mean_difference": -0.725, "mean_absolute_difference_as_percent_of_the_mean_size": 20.7, "mean_absolute_difference_in_changes_between_members_as_percent_of_their_mean_size": 3.7}, "ωB97M-V against r²SCAN+rVV10": {"on_each_member's_sign": {"agree": 2, "disagree": 0}, "on_each_pair's_order": {"agree": 1, "disagree": 0}, "mean_difference": -0.26, "mean_absolute_difference_as_percent_of_the_mean_size": 7.4, "mean_absolute_difference_in_changes_between_members_as_percent_of_their_mean_size": 15.0}, "RPBE against r²SCAN+rVV10": {"on_each_member's_sign": {"agree": 2, "disagree": 0}, "on_each_pair's_order": {"agree": 1, "disagree": 0}, "mean_difference": -1.7, "mean_absolute_difference_as_percent_of_the_mean_size": 48.6, "mean_absolute_difference_in_changes_between_members_as_percent_of_their_mean_size": 12.5}}}, {"quantity": "the energy to take up the last ligand from another reagent, in eV", "methods_and_checks": ["A model of a step in thermal atomic layer etching. Materials and reagents are varied systematically, so this pair needn't be a known or workable etch. Each value is the energy of its equation's right side less the left, so a large positive one is a very unfavourable step. What isn't in square brackets is a gas. Each gas is the one written molecule, though some would condense or form dimers, as those of Al and Ga do strongly. Plane-wave PAW DFT, with no zero-point terms. Learned potentials proposed the structures, r²SCAN+rVV10 converged them, and any other method is a single point on those. RPBE has no dispersion term, so can put a state that dispersion binds, as it does a large adsorbed molecule, far too high. This sort missed our check against the temperatures at which chlorosilanes and TiCl₄ begin to etch fluoride powders, which tests only an order. Over 17 cases, the energy of an atom's whole removal from one flat face in r²SCAN+rVV10 put 28 of 38 like pairs (74%) in the measured order, where the mark was 75% and chance gives 50%. Those cases rest on seven slabs, and no other ligand or sort of surface was tested. With two or more ligands on the atom, one search alone can miss a far lower form. "], "members": [{"member": "1", "note": "[surface] + SiH₄ → [Zn with 1 H] + SiH₃F. With 1 H, 1 H lies under the surface, and no way there was calculated. So that state's energy isn't that of binding on top. By a learned potential, the surface with 1 H on its Zn atom and 1 F fewer is metastable by about 1.6 eV.", "r²SCAN+rVV10": 0.22, "HSE06-D3(BJ)": 0.15, "rev-vdW-DF2": 0.06, "RPBE": -0.02, "ωB97M-V": 0.23}, {"member": "2", "note": "[Zn with 1 H] + SiH₄ → [Zn with 2 H] + SiH₃F. With 1 H, 1 H lies under the surface, and no way there was calculated. So that state's energy isn't that of binding on top. With 2 H, 1 H lies under the surface, and no way there was calculated. So that state's energy isn't that of binding on top. By a learned potential, the surface with 2 H on its Zn atom and 2 F fewer is metastable by about 2.4 eV.", "r²SCAN+rVV10": 0.36, "HSE06-D3(BJ)": 0.25, "rev-vdW-DF2": 0.14, "RPBE": -0.04, "ωB97M-V": 0.31}], "agreement": {"margin": 0.03, "all methods but RPBE": {"on_each_member's_sign": {"agree": 2, "disagree": 0}, "on_each_pair's_order": {"agree": 1, "disagree": 0}}, "all methods": {"on_each_member's_sign": {"agree": 0, "disagree": 1, "too_close_to_tell": 1}, "on_each_pair's_order": {"agree": 0, "disagree": 0, "too_close_to_tell": 1}}, "HSE06-D3(BJ) against r²SCAN+rVV10": {"on_each_member's_sign": {"agree": 2, "disagree": 0}, "on_each_pair's_order": {"agree": 1, "disagree": 0}, "mean_difference": -0.09, "mean_absolute_difference_as_percent_of_the_mean_size": 31.0, "mean_absolute_difference_in_changes_between_members_as_percent_of_their_mean_size": 28.6}, "rev-vdW-DF2 against r²SCAN+rVV10": {"on_each_member's_sign": {"agree": 2, "disagree": 0}, "on_each_pair's_order": {"agree": 1, "disagree": 0}, "mean_difference": -0.19, "mean_absolute_difference_as_percent_of_the_mean_size": 65.5, "mean_absolute_difference_in_changes_between_members_as_percent_of_their_mean_size": 42.9}, "ωB97M-V against r²SCAN+rVV10": {"on_each_member's_sign": {"agree": 2, "disagree": 0}, "on_each_pair's_order": {"agree": 1, "disagree": 0}, "mean_difference": -0.02, "mean_absolute_difference_as_percent_of_the_mean_size": 10.3, "mean_absolute_difference_in_changes_between_members_as_percent_of_their_mean_size": 42.9}, "RPBE against r²SCAN+rVV10": {"on_each_member's_sign": {"agree": 0, "disagree": 1, "too_close_to_tell": 1}, "on_each_pair's_order": {"agree": 0, "disagree": 0, "too_close_to_tell": 1}, "mean_difference": -0.32, "mean_absolute_difference_as_percent_of_the_mean_size": 110.3, "mean_absolute_difference_in_changes_between_members_as_percent_of_their_mean_size": 114.3}}}, {"quantity": "the energy of the whole removal from this site by that reagent, in eV", "methods_and_checks": ["A model of a step in thermal atomic layer etching. Materials and reagents are varied systematically, so this pair needn't be a known or workable etch. Each value is the energy of its equation's right side less the left, so a large positive one is a very unfavourable step. What isn't in square brackets is a gas. Each gas is the one written molecule, though some would condense or form dimers, as those of Al and Ga do strongly. Plane-wave PAW DFT, with no zero-point terms. Learned potentials proposed the structures, r²SCAN+rVV10 converged them, and any other method is a single point on those. RPBE has no dispersion term, so can put a state that dispersion binds, as it does a large adsorbed molecule, far too high. This sort missed our check against the temperatures at which chlorosilanes and TiCl₄ begin to etch fluoride powders, which tests only an order. Over 17 cases, the energy of an atom's whole removal from one flat face in r²SCAN+rVV10 put 28 of 38 like pairs (74%) in the measured order, where the mark was 75% and chance gives 50%. Those cases rest on seven slabs, and no other ligand or sort of surface was tested. With two or more ligands on the atom, one search alone can miss a far lower form. "], "members": [{"member": "1", "note": "[surface] + SiH₄ → [vacancy] + ZnHF + SiH₃F. In r²SCAN+rVV10 the vacancy can heal by 0.7 eV.", "r²SCAN+rVV10": 3.12, "HSE06-D3(BJ)": 2.74, "rev-vdW-DF2": 2.21, "RPBE": 1.03, "ωB97M-V": 2.93}, {"member": "2", "note": "[surface] + 2 SiH₄ → [vacancy] + ZnH₂ + 2 SiH₃F. In r²SCAN+rVV10 the vacancy can heal by 0.7 eV.", "r²SCAN+rVV10": 2.76, "HSE06-D3(BJ)": 2.38, "rev-vdW-DF2": 1.88, "RPBE": 0.75, "ωB97M-V": 2.5}], "agreement": {"margin": 0.03, "all methods but RPBE": {"on_each_member's_sign": {"agree": 2, "disagree": 0}, "on_each_pair's_order": {"agree": 1, "disagree": 0}}, "all methods": {"on_each_member's_sign": {"agree": 2, "disagree": 0}, "on_each_pair's_order": {"agree": 1, "disagree": 0}}, "HSE06-D3(BJ) against r²SCAN+rVV10": {"on_each_member's_sign": {"agree": 2, "disagree": 0}, "on_each_pair's_order": {"agree": 1, "disagree": 0}, "mean_difference": -0.38, "mean_absolute_difference_as_percent_of_the_mean_size": 12.9, "mean_absolute_difference_in_changes_between_members_as_percent_of_their_mean_size": 0.0}, "rev-vdW-DF2 against r²SCAN+rVV10": {"on_each_member's_sign": {"agree": 2, "disagree": 0}, "on_each_pair's_order": {"agree": 1, "disagree": 0}, "mean_difference": -0.895, "mean_absolute_difference_as_percent_of_the_mean_size": 30.4, "mean_absolute_difference_in_changes_between_members_as_percent_of_their_mean_size": 8.3}, "ωB97M-V against r²SCAN+rVV10": {"on_each_member's_sign": {"agree": 2, "disagree": 0}, "on_each_pair's_order": {"agree": 1, "disagree": 0}, "mean_difference": -0.225, "mean_absolute_difference_as_percent_of_the_mean_size": 7.7, "mean_absolute_difference_in_changes_between_members_as_percent_of_their_mean_size": 19.4}, "RPBE against r²SCAN+rVV10": {"on_each_member's_sign": {"agree": 2, "disagree": 0}, "on_each_pair's_order": {"agree": 1, "disagree": 0}, "mean_difference": -2.05, "mean_absolute_difference_as_percent_of_the_mean_size": 69.7, "mean_absolute_difference_in_changes_between_members_as_percent_of_their_mean_size": 22.2}}}]}